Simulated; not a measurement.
{"formula": "Ti5IrGa2", "space_group": "I4/mmm", "property": "Bader charges", "method": {"name": "r²SCAN, with Bader's analysis of the density", "program": "our DFT code", "known_error": "In our tests on over 100 crystals, our DFT code's and VASP's mean charges of an element differed by 0.01 e in the median, and by about 0.3 e at most, in perchlorates, where our DFT code's match a calculation with all the electrons."}, "notes": ["Sites are numbered by element in the order of the structure's list, and are given only where an element's atoms differ by 0.05 e or more.", "A Bader charge is not an oxidation state: in a salt it's usually smaller, and in an alloy it also counts how the atoms share the space.", "Our own script averages the atoms' charges, and gives any maximum of the density on a bond between two like atoms of a non-metal or metalloid to those atoms.", "Electrons between the atoms, as in an electride, count as an atom's unless the density has a maximum there.", "The values leave out spin–orbit coupling."], "caution": "The crystal's structure or ground state is in some doubt; see the notes after the results.", "values": {"mean_charges_e": {"Ti": 0.99, "Ir": -2.74, "Ga": -1.11}, "charges_of_unlike_sites_e": {"Ti1": 0.6, "Ti2": 1.09}, "mean_basin_volumes_Å3": {"Ti": 11.5, "Ir": 26.8, "Ga": 19.7}}, "structure": {"cell": {"a": 4.539, "c": 12.017}, "sites": [["Ti", "2a", 0, 0, 0], ["Ti", "8g", 0, 0.5, 0.1216], ["Ir", "2b", 0, 0, 0.5], ["Ga", "4e", 0, 0, 0.2456]], "relaxed_in": "r²SCAN", "starting_structure": "a calculated one from the Alexandria database"}, "ground_state": {"method": "r²SCAN", "program": "our DFT code", "energy_above_hull_meV_per_atom": 74, "magnetic_order": "antiferromagnetic", "kind_of_order_is_decided_in_this_method": false}, "notes_on_the_results": {"notes": ["The remaining notes are on the crystal's structure and ground state.", "The magnetic order is undecided, since the lowest states are too close to rank with confidence. Only some starts reach its moments, and DFT often gives such a metal moments that the real one lacks, so this one's may not be real."]}, "run_times": {"this_property": ["Our DFT code, r²SCAN single point with Bader charges (16 atoms, 400 k-points, spin-polarised): 73 s on 16 vCPUs (AMD EPYC)."]}}